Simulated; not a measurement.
{"formula": "Tl5AcSe4", "space_group": "C2/m", "property": "band gap", "method": {"name": "HSE06, without phonons or spin–orbit coupling, but for the values that name the coupling", "program": "dft", "known_error": "In our tests on 27 semiconductors to which it gave under 1 eV, HSE06 missed the measured gap by 0.2 eV on average."}, "notes": ["HSE06's band edges were sought on its k-mesh, at points where the ground state's bands lie at or near their edges, and where its own levels pointed to a narrower gap. So a place that symmetry doesn't fix is usually taken from those bands, and is only rough.", "The change that spin–orbit coupling makes to the gap is from HSE06 made self-consistent with it.", "In our tests on 16 gaps under 4 eV, HSE06 with the coupling was 0.2 eV narrower than measured on average, and it can be 1 eV narrower in an ionic crystal.", "Coordinates of k are in the reciprocal axes of the conventional cell."], "values": {"band_gap_eV": 0.94, "gap_type": "indirect", "valence_top_at": "zone-boundary point k = (1, 0, −0.5)", "conduction_bottom_at": "near k = (0.74, 0.41, −0.21)", "least_direct_gap_eV": 1.67, "least_direct_gap_at": "zone-boundary point k = (1, 0, −0.5)", "band_gap_with_spin_orbit_eV": 0.81, "least_direct_gap_with_spin_orbit_eV": 1.41}, "structure": {"cell": {"a": 19.107, "b": 4.499, "c": 8.506, "beta": 118.01}, "sites": [["Tl", "2a", 0, 0, 0], ["Tl", "4i", 0.2859, 0, 0.1793], ["Tl", "4i", 0.3523, 0, 0.7155], ["Ac", "2c", 0, 0, 0.5], ["Se", "4i", 0.1687, 0, 0.5434], ["Se", "4i", 0.4478, 0, 0.2149]], "relaxed_in": "r²SCAN+rVV10", "starting_structure": "a calculated one from the Alexandria database"}, "ground_state": {"method": "r²SCAN+rVV10", "program": "dft", "energy_above_hull_meV_per_atom": 31, "band_gap_eV": 0.78, "band_gap_with_spin_orbit_eV": 0.65, "magnetic_order": "none"}, "run_times": {"this_property": ["HSE06 single point with band energies (10 atoms, 48 k-points, bands at 8 k-points): 36 s on 32 vCPUs (Intel Xeon).", "HSE06 single point with band energies (10 atoms, 15 k-points, bands at 2 k-points): 10 s on 16 vCPUs (AMD EPYC).", "HSE06+SOC single point with band energies (10 atoms, 15 k-points, bands at 2 k-points): 6.9 min on 32 vCPUs (Intel Xeon).", "Together these used 4.0 vCPU-hours."]}}